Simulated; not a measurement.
{"material": "Sr(001) on Mo₂C(101) (ζ-Fe₂N structure)", "family": "metal films on conducting carbides and nitrides", "design": {"metal": "Sr(001)", "substrate": "Mo2C(101)"}, "interface": "Sr(001) on Mo₂C(101) (ζ-Fe₂N structure)", "metal_structure": "fcc", "model": "A clean film on a clean face, at 0 K. It is strained to a common cell with at least six of its atoms to a layer, and never to a smaller one or a multiple of that, even where the two lattices match, so it usually meets the face at many different sites. The work of adhesion is the work to part them, or twice the metal's surface energy if that is less. The contact angle follows from it by the Young–Dupré equation.", "method": "r²SCAN+rVV10 with PAW, in the DFT code. The learned potential PET-MAD searched for the face's reconstruction and the film's placing, and DFT relaxed the lowest that it found, with the ceramic's lower half held and the film's outer layers rigid. There is no dipole correction. The search had left different reconstructions on the slab's top and its underside, and the film was laid on each. The first is the top's, and the second is the underside's, copied to the top. The work is counted from the more stable interface, which is the second, to the lower of the two bare slabs and of the two free films. The structures, the distances and the work before the sides relax are that interface's. The ceramic's surface energy is that of a slab with the lower of those two reconstructions on both sides, by r²SCAN+rVV10, with its own PAW datasets and a smooth cutoff centred on 450 eV. Each material's crystal, the ceramic's surface energy and the metal's were calculated once beforehand, and aren't among this design's timed runs. The crystals are from the DFT code, and a surface energy whose method isn't given above is from the DFT code.", "check_against_measurements": {"summary": "The work of adhesion was compared with published wetting, mostly read at second hand (Samsonov 1980, Xiao 1996, Nicholas 1998, Frage 2002, and others). Nearly all is of liquid drops, whose works were divided by 0.78, the median ratio of the liquids' measured tensions to the calculated surface energies. Only six pairs on these crystals were scored, too few for a verdict. Changes between Ag, Cu, Co and Ni on TiN were 0.89 J/m² off, against 1.68 for predicting none. The one change of substrate was 2.7 J/m² off, against a single doubtful angle for Co on ZrN, so the least change is supported only for a change of metal. On TiN and TiC, Ag, Cu, Co and Sn came out 0.5 to 1.2 J/m² too high. Pairs that reacted in the laboratory or were disputed were left out, though some are allowed here, such as Co on TiC. The angle was not scored, and the height is unchecked. Those six are all on the rock salt structure. Two that were found later, Cu on Mo₂C and Ag on Ti₂SnC, were missed by 0.1 and 0.2 J/m². The second was calculated to wet fully, so its value is just twice silver's surface energy. The other structures are unchecked, as are films of Sb, Bi and compounds.", "properties": {"work of adhesion": {"bar": "missed, with an error in a change of 1.30 J/m² where at most 0.45 was allowed, on 4 independent changes where 8 were needed", "least_change_taken_as_resolved": "1.5 J/m²"}}}, "caution": "Some of these results are doubtful; see the notes after them.", "work_of_adhesion_J_per_m2": 0.84, "work_to_part_J_per_m2": 1.85, "work_to_part_before_sides_relax_J_per_m2": 2.12, "work_to_part_by_PET_MAD_J_per_m2": 1.61, "given_back_as_sides_relax_J_per_m2": {"film": 0.2, "ceramic": 0.07}, "contact_angle_degrees": 0, "metal_surface_energy_J_per_m2": 0.42, "ceramic_surface_energy_mean_of_both_faces_J_per_m2": 3.02, "first_layer_above_highest_ceramic_atom_angstrom": 2.15, "first_layer_to_nearest_ceramic_atom": {"Sr–Mo": {"least_angstrom": 3.09, "mean_angstrom": 3.18, "film_atoms": 7, "film_atoms_near_the_least": 7, "near_means_within_angstrom": 0.35}, "Sr–C": {"least_angstrom": 2.56, "mean_angstrom": 2.66, "film_atoms": 7, "film_atoms_near_the_least": 7, "near_means_within_angstrom": 0.35}}, "in_the_top_angstrom_of_a_cell_of_the_bare_face": "4 Mo and 3 C, for the reconstruction under the film", "area_angstrom2": 127.2, "film_principal_strains": [0.0335, -0.0443], "angle_as_laid_between_film_shortest_in_plane_bond_and_face_shortest_repeat_degrees": 13.1, "k_mesh": [3, 2, 1], "crystals": ["Mo₂C is indexed in Pbcn, with a = 4.718 Å, b = 6.040 Å, c = 5.197 Å, as DFT relaxed it. It started from the Materials Project's entry mp-1552, which PET-MAD relaxed first."], "structure_relaxed_by_PET_MAD": {"cell_angstrom": [[-7.02, 6.04, 0.0], [-7.02, -12.08, 0.0], [0.0, 0.0, 31.852]], "elements": ["Mo", "Mo", "Mo", "Mo", "Mo", "Mo", "C", "C", "C", "C", "C", "C", "Mo", "Mo", "Mo", "Mo", "Mo", "Mo", "Mo", "Mo", "Mo", "Mo", "Mo", "Mo", "C", "C", "C", "C", "C", "C", "Mo", "Mo", "Mo", "Mo", "Mo", "Mo", "Mo", "Mo", "Mo", "Mo", "Mo", "Mo", "C", "C", "C", "C", "C", "C", "Mo", "Mo", "Mo", "Mo", "Mo", "Mo", "Mo", "Mo", "Mo", "Mo", "Mo", "Mo", "C", "C", "C", "C", "C", "C", "Mo", "Mo", "Mo", "Mo", "Mo", "Mo", "Mo", "Mo", "Mo", "Mo", "Mo", "Mo", "C", "C", "C", "C", "C", "C", "Mo", "Mo", "Mo", "Mo", "Mo", "Mo", "Mo", "Mo", "Mo", "Mo", "Mo", "Mo", "C", "C", "C", "C", "C", "C", "Mo", "Mo", "Mo", "Mo", "Mo", "Mo", "Sr", "Sr", "Sr", "Sr", "Sr", "Sr", "Sr", "Sr", "Sr", "Sr", "Sr", "Sr", "Sr", "Sr", "Sr", "Sr", "Sr", "Sr", "Sr", "Sr", "Sr", "Sr", "Sr", "Sr", "Sr", "Sr", "Sr", "Sr"], "positions_angstrom": [[-6.094, -8.302, 5.5], [-6.094, 3.778, 5.5], [-6.094, -2.262, 5.5], [-13.255, -5.281, 5.655], [-6.236, 0.759, 5.655], [-6.236, -5.281, 5.655], [-8.303, -5.338, 5.688], [-1.283, 0.702, 5.688], [-8.303, 0.702, 5.688], [-11.748, -3.767, 5.515], [-4.729, 2.273, 5.515], [-4.729, -3.767, 5.515], [-10.371, -5.283, 6.053], [-3.352, 0.756, 6.053], [-3.352, -5.283, 6.053], [-10.419, -2.264, 6.266], [-10.419, -8.304, 6.266], [-3.399, -2.264, 6.266], [-8.244, -3.729, 7.119], [-8.244, -9.769, 7.119], [-8.244, 2.31, 7.119], [-8.212, -0.7, 7.238], [-8.212, -6.74, 7.238], [-1.192, -0.7, 7.238], [-4.725, -6.781, 5.513], [-11.745, -6.781, 5.513], [-4.725, -0.741, 5.513], [-6.771, -8.296, 7.381], [-6.771, 3.784, 7.381], [-6.771, -2.256, 7.381], [-5.303, -6.77, 7.677], [-12.323, -6.77, 7.677], [-5.303, -0.73, 7.677], [-12.329, -3.798, 7.677], [-5.309, 2.242, 7.677], [-5.309, -3.798, 7.677], [-10.127, -2.226, 8.815], [-10.127, -8.266, 8.815], [-3.107, -2.226, 8.815], [-10.096, -5.324, 8.804], [-3.076, 0.716, 8.804], [-10.096, 0.716, 8.804], [-12.168, -5.301, 9.147], [-5.149, 0.739, 9.147], [-5.149, -5.301, 9.147], [-8.659, -3.759, 9.147], [-8.659, -9.799, 9.147], [-8.659, 2.281, 9.147], [-7.227, -5.304, 9.407], [-7.227, -11.344, 9.407], [-7.227, 0.736, 9.407], [-7.194, -2.284, 9.443], [-7.194, -8.324, 9.443], [-7.194, 3.756, 9.443], [-12.014, -3.755, 10.592], [-4.992, 2.281, 10.577], [-4.995, -3.752, 10.58], [-4.974, -6.767, 10.612], [-11.991, -6.765, 10.607], [-4.977, -0.727, 10.618], [-7.089, -0.756, 10.862], [-7.09, -6.789, 10.855], [-7.087, 5.29, 10.852], [-10.567, -2.261, 10.915], [-10.575, -8.302, 10.902], [-3.55, -2.259, 10.912], [-9.169, -0.709, 11.235], [-9.173, -6.757, 11.235], [-2.148, -0.717, 11.238], [-9.138, -3.792, 11.209], [-9.149, -9.836, 11.188], [-9.123, 2.266, 11.199], [-6.917, -8.288, 12.301], [-6.895, 3.794, 12.284], [-6.91, -2.236, 12.34], [-6.908, -11.32, 12.295], [-6.888, 0.721, 12.334], [-6.932, -5.269, 12.288], [-7.523, -5.31, 14.541], [-7.496, -11.314, 14.479], [-7.433, 0.735, 14.487], [-12.49, -3.768, 12.675], [-5.448, 2.246, 12.636], [-5.456, -3.766, 12.642], [-11.058, -5.302, 12.905], [-4.012, 0.712, 12.922], [-3.98, -5.289, 12.896], [-10.99, -2.306, 12.959], [-11.014, -8.331, 12.938], [-3.984, -2.285, 12.95], [-8.829, -3.775, 13.888], [-8.825, -9.793, 13.795], [-8.783, 2.235, 13.828], [-8.83, -0.758, 14.056], [-8.882, -6.777, 13.951], [-1.796, -0.778, 13.994], [-3.871, -6.752, 14.343], [-10.912, -6.793, 14.403], [-3.822, -0.757, 14.481], [-7.445, -2.278, 14.493], [-7.502, -8.279, 14.457], [-7.468, 3.754, 14.514], [-5.951, -6.764, 14.349], [-12.993, -6.805, 14.399], [-5.904, -0.773, 14.532], [-6.137, -9.792, 14.565], [-6.045, 2.27, 14.524], [-6.08, -3.841, 14.525], [-7.576, -2.873, 17.14], [-3.621, -2.742, 16.401], [-7.26, 1.158, 17.14], [-7.938, -7.289, 16.95], [-4.002, -7.304, 16.839], [-10.252, -10.992, 16.393], [-11.216, -5.403, 16.623], [-8.967, -0.039, 20.427], [-4.946, -0.858, 20.201], [-0.908, -1.649, 20.015], [-9.855, -4.336, 20.365], [-5.85, -5.178, 20.233], [-10.939, -8.63, 20.104], [-6.846, -9.54, 20.168], [-7.398, -2.595, 23.319], [-3.387, -3.458, 23.319], [-6.395, 1.719, 23.319], [-8.401, -6.91, 23.319], [-4.39, -7.772, 23.319], [-9.404, -11.224, 23.319], [-12.412, -6.047, 23.319], [-8.902, -0.007, 26.352], [-4.891, -0.87, 26.352], [-0.88, -1.733, 26.352], [-9.905, -4.321, 26.352], [-5.894, -5.184, 26.352], [-10.908, -8.635, 26.352], [-6.897, -9.498, 26.352]]}, "structure_relaxed_by_DFT": {"cell_angstrom": [[-7.02, 6.04, 0.0], [-7.02, -12.08, 0.0], [0.0, 0.0, 31.852]], "elements": ["Mo", "Mo", "Mo", "Mo", "Mo", "Mo", "C", "C", "C", "C", "C", "C", "Mo", "Mo", "Mo", "Mo", "Mo", "Mo", "Mo", "Mo", "Mo", "Mo", "Mo", "Mo", "C", "C", "C", "C", "C", "C", "Mo", "Mo", "Mo", "Mo", "Mo", "Mo", "Mo", "Mo", "Mo", "Mo", "Mo", "Mo", "C", "C", "C", "C", "C", "C", "Mo", "Mo", "Mo", "Mo", "Mo", "Mo", "Mo", "Mo", "Mo", "Mo", "Mo", "Mo", "C", "C", "C", "C", "C", "C", "Mo", "Mo", "Mo", "Mo", "Mo", "Mo", "Mo", "Mo", "Mo", "Mo", "Mo", "Mo", "C", "C", "C", "C", "C", "C", "Mo", "Mo", "Mo", "Mo", "Mo", "Mo", "Mo", "Mo", "Mo", "Mo", "Mo", "Mo", "C", "C", "C", "C", "C", "C", "Mo", "Mo", "Mo", "Mo", "Mo", "Mo", "Sr", "Sr", "Sr", "Sr", "Sr", "Sr", "Sr", "Sr", "Sr", "Sr", "Sr", "Sr", "Sr", "Sr", "Sr", "Sr", "Sr", "Sr", "Sr", "Sr", "Sr", "Sr", "Sr", "Sr", "Sr", "Sr", "Sr", "Sr"], "positions_angstrom": [[-6.094, -8.302, 5.5], [-6.094, 3.778, 5.5], [-6.094, -2.262, 5.5], [-13.255, -5.281, 5.655], [-6.236, 0.759, 5.655], [-6.236, -5.281, 5.655], [-8.303, -5.338, 5.688], [-1.283, 0.702, 5.688], [-8.303, 0.702, 5.688], [-11.748, -3.767, 5.515], [-4.729, 2.273, 5.515], [-4.729, -3.767, 5.515], [-10.371, -5.283, 6.053], [-3.352, 0.756, 6.053], [-3.352, -5.283, 6.053], [-10.419, -2.264, 6.266], [-10.419, -8.304, 6.266], [-3.399, -2.264, 6.266], [-8.244, -3.729, 7.119], [-8.244, -9.769, 7.119], [-8.244, 2.31, 7.119], [-8.212, -0.7, 7.238], [-8.212, -6.74, 7.238], [-1.192, -0.7, 7.238], [-4.725, -6.781, 5.513], [-11.745, -6.781, 5.513], [-4.725, -0.741, 5.513], [-6.771, -8.296, 7.381], [-6.771, 3.784, 7.381], [-6.771, -2.256, 7.381], [-5.303, -6.77, 7.677], [-12.323, -6.77, 7.677], [-5.303, -0.73, 7.677], [-12.329, -3.798, 7.677], [-5.309, 2.242, 7.677], [-5.309, -3.798, 7.677], [-10.127, -2.226, 8.815], [-10.127, -8.266, 8.815], [-3.107, -2.226, 8.815], [-10.096, -5.324, 8.804], [-3.076, 0.716, 8.804], [-10.096, 0.716, 8.804], [-12.168, -5.301, 9.147], [-5.149, 0.739, 9.147], [-5.149, -5.301, 9.147], [-8.659, -3.759, 9.147], [-8.659, -9.799, 9.147], [-8.659, 2.281, 9.147], [-7.227, -5.304, 9.407], [-7.227, -11.344, 9.407], [-7.227, 0.736, 9.407], [-7.194, -2.284, 9.443], [-7.194, -8.324, 9.443], [-7.194, 3.756, 9.443], [-12.048, -3.737, 10.596], [-5.029, 2.297, 10.572], [-5.029, -3.728, 10.565], [-4.979, -6.759, 10.62], [-12.007, -6.754, 10.622], [-4.985, -0.722, 10.625], [-7.091, -0.752, 10.869], [-7.09, -6.788, 10.862], [-7.102, 5.295, 10.863], [-10.571, -2.272, 10.923], [-10.581, -8.308, 10.902], [-3.548, -2.268, 10.908], [-9.159, -0.718, 11.221], [-9.167, -6.751, 11.211], [-2.146, -0.71, 11.223], [-9.112, -3.815, 11.23], [-9.131, -9.854, 11.199], [-9.11, 2.239, 11.217], [-6.926, -8.296, 12.308], [-6.923, 3.793, 12.309], [-6.926, -2.247, 12.338], [-6.932, -11.337, 12.335], [-6.918, 0.73, 12.34], [-6.951, -5.287, 12.315], [-7.544, -5.304, 14.55], [-7.534, -11.326, 14.521], [-7.461, 0.748, 14.467], [-12.504, -3.771, 12.684], [-5.473, 2.25, 12.624], [-5.483, -3.776, 12.621], [-11.079, -5.321, 12.819], [-4.06, 0.686, 12.857], [-4.014, -5.313, 12.791], [-11.012, -2.312, 12.948], [-11.031, -8.346, 12.919], [-4.018, -2.29, 12.928], [-8.878, -3.776, 13.834], [-8.857, -9.795, 13.724], [-8.846, 2.25, 13.768], [-8.852, -0.749, 14.015], [-8.9, -6.775, 13.895], [-1.842, -0.763, 13.933], [-3.89, -6.665, 14.358], [-10.934, -6.774, 14.388], [-3.842, -0.716, 14.5], [-7.468, -2.286, 14.479], [-7.541, -8.291, 14.449], [-7.531, 3.761, 14.526], [-5.977, -6.768, 14.341], [-13.052, -6.817, 14.379], [-5.934, -0.771, 14.508], [-6.168, -9.788, 14.596], [-6.092, 2.291, 14.522], [-6.099, -3.838, 14.521], [-7.585, -2.905, 17.087], [-3.571, -2.671, 16.368], [-7.325, 1.122, 17.096], [-7.904, -7.196, 16.903], [-3.984, -7.479, 16.78], [-10.237, -10.91, 16.35], [-11.269, -5.535, 16.658], [-8.952, -0.107, 20.351], [-4.935, -0.86, 20.051], [-0.909, -1.691, 19.916], [-9.817, -4.352, 20.256], [-5.789, -5.182, 20.059], [-10.919, -8.628, 19.992], [-6.802, -9.611, 19.963], [-7.385, -2.617, 23.174], [-3.374, -3.48, 23.174], [-6.382, 1.698, 23.174], [-8.388, -6.931, 23.174], [-4.377, -7.794, 23.174], [-9.391, -11.245, 23.174], [-12.399, -6.068, 23.174], [-8.89, -0.028, 26.207], [-4.878, -0.891, 26.207], [-0.867, -1.754, 26.207], [-9.892, -4.342, 26.207], [-5.881, -5.205, 26.207], [-10.895, -8.657, 26.207], [-6.884, -9.52, 26.207]]}, "work_of_adhesion_is_capped": "The calculated work to part is larger than the metal's own work of cohesion, so the work of adhesion is the latter. The work to part is the interface's, and a margin of under about 0.1 J/m² doesn't settle which would break first.", "notes_on_the_results": {"warnings": ["The first layer's atoms have moved sideways against one another by 0.8 Å in rms, so that layer has turned or rearranged under the rest of the film, and the results are for that structure. In PET-MAD this placing takes 1.61 J/m² to part, against a median of 1.61 for all 16.", "The face's reconstructions come from short searches, so the film or the bare face may prefer yet another."]}, "run_times": ["search of a film's placings with PET-MAD (136 atoms): 175 s on 16 vCPUs (AMD EPYC).", "r²SCAN+rVV10 relaxation of a slab, 5 runs (28 to 136 atoms): 43 to 447 s each on 16 vCPUs (AMD EPYC, Intel Xeon).", "r²SCAN+rVV10 single point of a bare slab, 2 runs (108 atoms): 48 to 67 s each on 16 vCPUs (AMD EPYC, Intel Xeon).", "r²SCAN+rVV10 single point of a bare film in the DFT code, 2 runs (28 atoms): 30 to 50 s each on 16 vCPUs (Intel Xeon).", "r²SCAN+rVV10 single point of a joined cell, 2 runs (136 atoms): 101 to 138 s each on 16 vCPUs (AMD EPYC, Intel Xeon).", "search of a film's placings with PET-MAD (136 atoms): 242 s on 16 vCPUs (AMD EPYC).", "r²SCAN+rVV10 relaxation of a joined cell (136 atoms): 444 s on 16 vCPUs (AMD EPYC).", "r²SCAN+rVV10 relaxation of a bare slab, 2 runs (108 atoms): 153 to 1,064 s each on 16 vCPUs (AMD EPYC, Intel Xeon).", "r²SCAN+rVV10 relaxation of a bare film in the DFT code, 2 runs (28 atoms): 75 to 210 s each on 16 vCPUs (Intel Xeon)."]}